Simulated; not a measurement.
{"formula": "BaMgTaN3", "space_group": "Cmcm", "property": "elastic stiffness", "method": {"name": "r²SCAN, from the stresses under strains of about 1% with the atoms relaxed, at 0 K", "program": "dft", "known_error": "In our tests of r²SCAN on semiconductors and insulators without moments, the bulk modulus was typically 6% from the measured one (167 crystals), and the shear modulus 4%, mostly too high (57)."}, "notes": ["The constants are the independent ones, in Voigt's notation, with x along a and y in the plane of a and b.", "The values leave out spin–orbit coupling.", "The remaining notes are on the crystal's structure and ground state.", "The gap in r²SCAN is typically 20 to 30% too narrow, by our tests."], "caution": "Some of these results are doubtful; see the notes after them.", "structure": {"cell": {"a": 5.757, "b": 10.706, "c": 5.713}, "sites": [["Ba", "4c", 0, 0.24, 0.25], ["Mg", "4c", 0, 0.935, 0.25], ["Ta", "4c", 0, 0.5577, 0.25], ["N", "4c", 0, 0.7347, 0.25], ["N", "8e", 0.2613, 0, 0]], "relaxed_in": "r²SCAN", "starting_structure": "a calculated one from the Alexandria database"}, "values": {"bulk_modulus_GPa": null, "shear_modulus_GPa": null, "young_modulus_GPa": null, "poisson_ratio": null, "elastically_stable": false, "elastic_constants_GPa": {"C11": 328, "C12": 51.7, "C13": 36.1, "C22": 217, "C23": 64.9, "C33": 370, "C44": 60.9, "C55": -5.9, "C66": 48.2}, "density_g_per_cm3": 7.26}, "ground_state": {"method": "r²SCAN", "program": "dft", "energy_above_hull_meV_per_atom": 1, "magnetic_order": "none"}, "notes_on_the_results": {"notes": ["The crystal is mechanically unstable, and has no moduli: the strain ε₅ lowers its energy."]}, "run_times": {"this_property": ["r²SCAN relaxation in a fixed cell for the elastic constants, 7 runs (12 atoms, 5×5×5 k-mesh): from 9 s (3 steps) to 17 s (5 steps) on 16 vCPUs, summing to 97 s."]}}